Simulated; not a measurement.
{"formula": "C18H9BBrF2N3", "space_group": "P-1", "property": "Bader charges", "method": {"name": "r²SCAN+rVV10, with Bader's analysis of the density", "program": "our DFT code", "known_error": "In our tests on over 100 crystals, our DFT code's and VASP's mean charges of an element differed by 0.01 e in the median, and by about 0.3 e at most, in perchlorates, where our DFT code's match a calculation with all the electrons."}, "notes": ["Sites are numbered by element in the order of the structure's list, and are given only where an element's atoms differ by 0.05 e or more.", "A Bader charge is not an oxidation state: in a salt it's usually smaller, and in an alloy it also counts how the atoms share the space.", "Our own script averages the atoms' charges, and gives any maximum of the density on a bond between two like atoms of a non-metal or metalloid to those atoms."], "caution": "The crystal's structure or ground state is in some doubt; see the notes after the results.", "structure": {"cell": {"a": 9.139, "b": 9.252, "c": 9.836, "alpha": 86.5, "beta": 72.33, "gamma": 63.81}, "sites": [["C", "2i", 0.0342, 0.1534, 0.4049], ["C", "2i", 0.0484, 0.6418, 0.893], ["C", "2i", 0.071, 0.5409, 0.7807], ["C", "2i", 0.0685, 0.1731, 0.9168], ["C", "2i", 0.0809, 0.4516, 0.2341], ["C", "2i", 0.1071, 0.9843, 0.7282], ["C", "2i", 0.1108, 0.2519, 0.0132], ["C", "2i", 0.1344, 0.028, 0.3003], ["C", "2i", 0.1436, 0.7885, 0.5547], ["C", "2i", 0.1748, 0.0558, 0.8032], ["C", "2i", 0.1809, 0.6532, 0.9274], ["C", "2i", 0.2136, 0.8566, 0.6212], ["C", "2i", 0.2389, 0.3469, 0.1423], ["C", "2i", 0.2447, 0.4486, 0.6981], ["C", "2i", 0.2584, 0.2442, 0.0312], ["C", "2i", 0.3486, 0.5576, 0.8492], ["C", "2i", 0.3533, 0.0024, 0.7625], ["C", "2i", 0.377, 0.4554, 0.7331], ["H", "2i", 0.075, 0.5272, 0.3175], ["H", "2i", 0.0945, 0.2038, 0.4538], ["H", "2i", 0.2251, 0.6906, 0.4713], ["H", "2i", 0.2728, 0.978, 0.2648], ["H", "2i", 0.351, 0.8132, 0.5928], ["H", "2i", 0.3538, 0.3416, 0.1568], ["H", "2i", 0.3858, 0.1642, 0.9641], ["H", "2i", 0.457, 0.5572, 0.8726], ["H", "2i", 0.508, 0.3803, 0.6698], ["B", "2i", 0.2, 0.8033, 0.1316], ["N", "2i", 0.0664, 0.9595, 0.2357], ["N", "2i", 0.1056, 0.7681, 0.0445], ["N", "2i", 0.5002, 0.9601, 0.7265], ["Br", "2i", 0.2968, 0.3193, 0.5317], ["F", "2i", 0.2601, 0.6772, 0.217], ["F", "2i", 0.3356, 0.829, 0.0446]], "relaxed_in": "r²SCAN+rVV10", "starting_structure": "a measured one from the Crystallography Open Database"}, "values": {"mean_charges_e": {"C": 0.16, "H": 0.1, "B": 2.43, "N": -1.45, "Br": -0.07, "F": -0.86}, "charges_of_unlike_sites_e": {"C1": 0.02, "C2": -0.01, "C3": 0.03, "C4": 0.49, "C5": -0.02, "C6": 0.49, "C7": -0.02, "C8": 0.46, "C9": -0.02, "C10": 0.15, "C11": 0.37, "C12": 0.0, "C13": 0.0, "C14": -0.11, "C15": 0.01, "C16": 0.03, "C17": 0.93, "C18": 0.03, "H1": 0.08, "H2": 0.09, "H3": 0.09, "H4": 0.15, "H5": 0.1, "H6": 0.08, "H7": 0.11, "H8": 0.1, "H9": 0.08, "N1": -1.53, "N2": -1.53, "N3": -1.29}, "mean_basin_volumes_Å3": {"C": 9.8, "H": 6.5, "B": 1.2, "N": 15.6, "Br": 36.2, "F": 16.2}}, "ground_state": {"method": "r²SCAN+rVV10", "program": "our DFT code", "energy_above_hull_meV_per_atom": 266, "magnetic_order": "none"}, "notes_on_the_results": {"notes": ["The remaining notes are on the crystal's structure and ground state.", "Its volume ends 5% smaller than in the measured structure from which it began. The calculation leaves out thermal and zero-point expansion.", "In our tests on crystals of molecules, so narrow a gap in r²SCAN+rVV10 was typically 25 to 40% narrower than HSE06's, which may itself be too narrow."]}, "run_times": {"this_property": ["Our DFT code, r²SCAN+rVV10 single point with Bader charges (68 atoms, 60 k-points): 51 s on 16 vCPUs (AMD EPYC)."]}}